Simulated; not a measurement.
{"formula": "W10O29", "space_group": "P2/m", "property": "relaxed structure and ground state", "method": {"name": "r²SCAN0", "program": "dft", "in_general": "The crystal is relaxed with density functional theory in a plane-wave PAW code, using r²SCAN0, a hybrid of r²SCAN with a quarter of exact exchange, with spin. DFT starts from a learned potential's guess (PET-MAD or PET-OMat) where that lies near the starting structure, and from the starting structure too where the guess goes far. A few collinear magnetic orders are tried wherever a moment survives, and the relaxation keeps the starting symmetry unless such an order lowers it. All this is at 0 K, for perfectly ordered crystals, without zero-point energy, spin–orbit coupling, a Hubbard U or long-range dispersion forces. Here r²SCAN relaxes each crystal first and searches its magnetic orders. r²SCAN0 then relaxes it again on a coarser k-mesh, and its energy is corrected to the usual mesh by the change that r²SCAN shows between the two. In HSE06, where we tested it, that leaves an error of about 2 meV per atom in an insulator, and up to 20 in a metal. Where both functionals give a crystal no moments and a gap of over 0.15 eV, and r²SCAN shows that the coarser mesh displaces its structure, that is corrected in the same way."}, "notes": ["r²SCAN0 began from r²SCAN's result, and ran on a coarser k-mesh. Its energy is corrected to the usual mesh by the change that r²SCAN shows between the two, which in a metal leaves it uncertain by 5 to 20 meV per atom."], "values": {"volume_Å3_per_atom": 13.52, "density_g_per_cm3": 7.25, "formation_energy_eV_per_atom": -2.198, "band_gap_eV": 0.0, "magnetic_order": "none"}, "structure": {"cell": {"a": 11.969, "b": 3.747, "c": 23.575, "beta": 94.18}, "sites": [["W", "2m", 0.0177, 0, 0.8238], ["W", "2m", 0.1118, 0, 0.329], ["W", "2m", 0.1437, 0, 0.9734], ["W", "2m", 0.1777, 0, 0.6196], ["W", "2m", 0.2337, 0, 0.4854], ["W", "2m", 0.2705, 0, 0.1226], ["W", "2m", 0.3089, 0, 0.7736], ["W", "2m", 0.3986, 0, 0.2752], ["W", "2m", 0.4363, 0, 0.9256], ["W", "2m", 0.475, 0, 0.5684], ["O", "1a", 0, 0, 0], ["O", "1d", 0.5, 0, 0], ["O", "2m", 0.0355, 0, 0.6385], ["O", "2m", 0.0509, 0, 0.2592], ["O", "2m", 0.0823, 0, 0.8952], ["O", "2m", 0.1246, 0, 0.532], ["O", "2m", 0.1263, 0, 0.1533], ["O", "2m", 0.1625, 0, 0.7909], ["O", "2m", 0.1701, 0, 0.4166], ["O", "2m", 0.2095, 0, 0.0504], ["O", "2m", 0.2511, 0, 0.6865], ["O", "2m", 0.2582, 0, 0.3127], ["O", "2m", 0.2921, 0, 0.9479], ["O", "2m", 0.3202, 0, 0.5747], ["O", "2m", 0.3342, 0, 0.2064], ["O", "2m", 0.3703, 0, 0.8442], ["O", "2m", 0.4011, 0, 0.4794], ["O", "2m", 0.4179, 0, 0.1032], ["O", "2m", 0.4561, 0, 0.742], ["O", "2m", 0.4662, 0, 0.3626], ["O", "2n", 0.0167, 0.5, 0.8182], ["O", "2n", 0.1129, 0.5, 0.3384], ["O", "2n", 0.1446, 0.5, 0.9729], ["O", "2n", 0.1785, 0.5, 0.6108], ["O", "2n", 0.2535, 0.5, 0.4885], ["O", "2n", 0.2717, 0.5, 0.1278], ["O", "2n", 0.308, 0.5, 0.7654], ["O", "2n", 0.4002, 0.5, 0.285], ["O", "2n", 0.4373, 0.5, 0.9228], ["O", "2n", 0.4728, 0.5, 0.5618]], "relaxed_in": "r²SCAN0", "starting_structure": "a measured one from the Crystallography Open Database", "before_relaxation": {"space_group": "P2/m", "cell": {"a": 12.1, "b": 3.78, "c": 23.4, "beta": 95}, "sites": [["W", "2m", 0.019, 0, 0.822], ["W", "2m", 0.11, 0, 0.331], ["W", "2m", 0.147, 0, 0.974], ["W", "2m", 0.178, 0, 0.618], ["W", "2m", 0.24, 0, 0.483], ["W", "2m", 0.273, 0, 0.128], ["W", "2m", 0.308, 0, 0.771], ["W", "2m", 0.403, 0, 0.28], ["W", "2m", 0.437, 0, 0.923], ["W", "2m", 0.47, 0, 0.568], ["O", "1a", 0, 0, 0], ["O", "1d", 0.5, 0, 0], ["O", "2m", 0.034, 0, 0.643], ["O", "2m", 0.046, 0, 0.255], ["O", "2m", 0.083, 0, 0.898], ["O", "2m", 0.105, 0, 0.525], ["O", "2m", 0.127, 0, 0.153], ["O", "2m", 0.163, 0, 0.796], ["O", "2m", 0.175, 0, 0.407], ["O", "2m", 0.21, 0, 0.051], ["O", "2m", 0.243, 0, 0.694], ["O", "2m", 0.257, 0, 0.306], ["O", "2m", 0.292, 0, 0.948], ["O", "2m", 0.313, 0, 0.578], ["O", "2m", 0.338, 0, 0.204], ["O", "2m", 0.372, 0, 0.847], ["O", "2m", 0.4, 0, 0.474], ["O", "2m", 0.418, 0, 0.103], ["O", "2m", 0.452, 0, 0.745], ["O", "2m", 0.467, 0, 0.356], ["O", "2n", 0.019, 0.5, 0.822], ["O", "2n", 0.11, 0.5, 0.331], ["O", "2n", 0.147, 0.5, 0.974], ["O", "2n", 0.178, 0.5, 0.618], ["O", "2n", 0.24, 0.5, 0.483], ["O", "2n", 0.273, 0.5, 0.128], ["O", "2n", 0.308, 0.5, 0.771], ["O", "2n", 0.403, 0.5, 0.28], ["O", "2n", 0.437, 0.5, 0.923], ["O", "2n", 0.47, 0.5, 0.568]]}}, "measured": ["Measured at an unlisted temperature: a = 12.100 Å, b = 3.780 Å, c = 23.400 Å and β = 95.00° (Arkiv foer Kemi 1, 513, 1949; COD 1538317). The relaxed volume is 1.1% smaller. In the measured cell, the relaxed fractional coordinates put every atom within 0.28 Å of its measured place. One W atom's nearest neighbours in the measured crystal include O at 1.88 Å, and in the relaxed one those two lie 2.16 Å apart, while another O has come from 1.88 to 1.74 Å."], "notes_on_the_results": {"notes": ["Relaxed W₁₀O₂₉: space group P2/m, 78 atoms in the primitive cell, 13.52 Å³ per atom, 7.25 g/cm³", "Neighbours: W1, W2, W3, W4, W6, W7, W8 and W9 have 6 O at 1.75 to 2.16 Å [WO₆ octahedron, uneven bonds, angles 73 to 101°]. W5 and W10 have 6 O (5 at 1.72 to 2.02 and 1 at 2.22 to 2.28 Å) [WO₆ octahedron, uneven bonds, angles 71 to 108°]. O1, O2, O3, O5, O7, O8, O10, O12, O13, O18, O19, O21, O22, O23, O24, O25, O26, O27, O28, O29 and O30 have 2 W at 1.79 to 1.97 Å (165 to 180° apart). O4, O9, O11, O15, O16 and O20 have 2 W (1 at 1.72 to 1.77 and 1 at 2.02 to 2.16 Å) (169 to 179° apart). O6 has 2 W at 1.77 and 2.11 Å (115° apart). O14 and O17 have 3 W at 1.87 to 2.28 Å. The shortest W–W distance is 3.28 Å.", "DFT ends in this structure both from the starting structure and from a learned potential's guess. Those two relaxations were in r²SCAN, from whose result r²SCAN0 went on.", "Formation energy: −2.198 eV per atom, from bcc W (space group Im-3m) and O₂ molecules.", "Magnetism: no moments. No lower state with moments came from a search in r²SCAN. r²SCAN0 wasn't started with opposed spins, with which it often opens a gap in a salt whose d levels are partly filled. So such a state may lie lower.", "r²SCAN had relaxed the crystal to 13.82 Å³ per atom.", "Band gap (r²SCAN0): none, so it is a metal."]}, "run_times": {"this_calculation": ["The learned potential PET-MAD, first guess at the structure, which DFT may not use (78 atoms): 38 s on 4 vCPUs (AMD EPYC).", "r²SCAN single point, 3 runs (78 atoms): from 4 s (10 k-points, spin-polarised) to 6 s (108 k-points) on one H100 GPU, summing to 14 s.", "r²SCAN single point, 8 runs (78 atoms, 16 k-points, light settings): from 27 s to 3.4 min (spin-polarised) on 4 vCPUs, summing to 14 min.", "r²SCAN single point, 5 runs (78 atoms): from 11 s (6 k-points) to 1.7 min (16 k-points, spin-polarised, light settings) on 16 vCPUs, summing to 3.9 min.", "r²SCAN relaxation, 2 runs (78 atoms): 5 s (21 k-points, 9 steps) and 9 s (42 k-points, 15 steps) on one H100 GPU.", "r²SCAN+U single point, 20 runs (78 atoms): from 19 s (16 k-points, light settings) to 8.6 min (16 k-points, spin-polarised, light settings) on 16 vCPUs, summing to 55 min.", "r²SCAN+U search for the lowest filling of the orbitals (78 atoms, 4 k-points, spin-polarised, light settings): 6.4 min on 16 vCPUs (AMD EPYC).", "r²SCAN0 single point, 2 runs (78 atoms, 6 k-points): 7.1 to 13 min each on 32 vCPUs (AMD EPYC).", "r²SCAN0 relaxation (78 atoms, 6 k-points, 13 steps): 94 min on 32 vCPUs (Intel Xeon).", "Together these used 79 vCPU-hours and 28 s of an H100."]}}